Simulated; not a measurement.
{"formula": "MgZn2Se3", "space_group": "Cc", "property": "Raman spectrum", "method": {"name": "harmonic modes at Γ, from force constants, Born charges and Raman tensors by perturbation theory in r²SCAN, with Placzek's formula for a powder's areas at 532 nm and 300 K, off resonance", "program": "The DFT code, with our own scripts for the modes, their symmetries and their areas", "known_error": "In our tests on 40 insulators, half of 110 measured Raman lines were met within 1.4%, and nine in ten within 7%; the line of largest area was the one that is measured strongest in 8 of 10 crystals (whose spectra we took from memory), and no efficiency was set against a measured one."}, "notes": ["Strongest means of largest area. Widths aren't calculated, and a narrow line may stand taller.", "Only a few kinds of bond are examined in naming a mode's motion, so it may also stretch others.", "Stability away from Γ wasn't calculated.", "The remaining notes are on the crystal's structure and ground state.", "The gap in r²SCAN is typically 20 to 30% too narrow, by our tests."], "caution": "Some of these results are doubtful; see the notes after them.", "values": {"lines_allowed_by_symmetry": 33, "strongest_line_cm-1": 82, "strongest_line_percent_of_area": 18, "strongest_line_efficiency_1e-9_per_cm_per_sr": 18, "total_efficiency_1e-9_per_cm_per_sr": 96, "lines": [{"frequency_cm-1": 55, "symmetry": "A″", "area_percent_of_strongest": 2, "kinetic_energy_and_motion": "Se 54%, Zn 41%"}, {"frequency_cm-1": 56, "symmetry": "A′", "area_percent_of_strongest": 3, "kinetic_energy_and_motion": "Se 55%, Zn 40%"}, {"frequency_cm-1": 70, "symmetry": "A′", "area_percent_of_strongest": 27, "kinetic_energy_and_motion": "Zn 51%, Se 46%"}, {"frequency_cm-1": 73, "symmetry": "A″", "area_percent_of_strongest": 5, "kinetic_energy_and_motion": "Se 57%, Zn 31%"}, {"frequency_cm-1": 77, "symmetry": "A″", "area_percent_of_strongest": 13, "kinetic_energy_and_motion": "Zn 53%, Se 43%"}, {"frequency_cm-1": 82, "symmetry": "A′", "area_percent_of_strongest": 100, "kinetic_energy_and_motion": "Se 55%, Zn 32%"}, {"frequency_cm-1": 98, "symmetry": "A′", "area_percent_of_strongest": 89, "kinetic_energy_and_motion": "Zn 49%, Se 45%"}, {"frequency_cm-1": 99, "symmetry": "A″", "area_percent_of_strongest": 51, "kinetic_energy_and_motion": "Zn 47%, Se 45%"}, {"frequency_cm-1": 103, "symmetry": "A″", "area_percent_of_strongest": 54, "kinetic_energy_and_motion": "Se 48%, Zn 42%"}, {"frequency_cm-1": 104, "symmetry": "A′", "area_percent_of_strongest": 35, "kinetic_energy_and_motion": "Se 50%, Zn 39%"}, {"frequency_cm-1": 161, "symmetry": "A″", "area_percent_of_strongest": 1, "kinetic_energy_and_motion": "Se 79%, Zn 21%"}, {"frequency_cm-1": 163, "symmetry": "A′", "area_percent_of_strongest": 28, "kinetic_energy_and_motion": "Se 84%"}, {"frequency_cm-1": 167, "symmetry": "A″", "area_percent_of_strongest": 3, "kinetic_energy_and_motion": "Se 65%, Zn 33%"}, {"frequency_cm-1": 170, "symmetry": "A′", "area_percent_of_strongest": 11, "kinetic_energy_and_motion": "Se 66%, Zn 31%"}, {"frequency_cm-1": 173, "symmetry": "A″", "area_percent_of_strongest": "<1", "kinetic_energy_and_motion": "Se 65%, Zn 33%"}, {"frequency_cm-1": 192, "symmetry": "A″", "area_percent_of_strongest": 8, "kinetic_energy_and_motion": "Zn 51%, Se 49%; stretches Zn–Se"}, {"frequency_cm-1": 194, "symmetry": "A″", "area_percent_of_strongest": 1, "kinetic_energy_and_motion": "Zn 57%, Se 41%; stretches Zn–Se"}, {"frequency_cm-1": 195, "symmetry": "A′", "area_percent_of_strongest": 8, "kinetic_energy_and_motion": "Se 51%, Zn 48%; stretches Zn–Se"}, {"frequency_cm-1": 196, "symmetry": "A′", "area_percent_of_strongest": 4, "kinetic_energy_and_motion": "Se 50%, Zn 50%; stretches Zn–Se"}, {"frequency_cm-1": 198, "symmetry": "A′", "area_percent_of_strongest": 4, "kinetic_energy_and_motion": "Zn 56%, Se 43%; stretches Zn–Se"}, {"frequency_cm-1": 201, "symmetry": "A″", "area_percent_of_strongest": 2, "kinetic_energy_and_motion": "Se 60%, Zn 40%; stretches Zn–Se"}, {"frequency_cm-1": 201, "symmetry": "A′", "area_percent_of_strongest": 5, "kinetic_energy_and_motion": "Se 56%, Zn 44%; stretches Zn–Se"}, {"frequency_cm-1": 203, "symmetry": "A″", "area_percent_of_strongest": 2, "kinetic_energy_and_motion": "Se 58%, Zn 41%; stretches Zn–Se"}, {"frequency_cm-1": 207, "symmetry": "A″", "area_percent_of_strongest": 18, "kinetic_energy_and_motion": "Se 62%, Zn 37%; stretches Zn–Se"}, {"frequency_cm-1": 209, "symmetry": "A′", "area_percent_of_strongest": 12, "kinetic_energy_and_motion": "Se 60%, Zn 39%; stretches Zn–Se"}, {"frequency_cm-1": 212, "symmetry": "A′", "area_percent_of_strongest": 5, "kinetic_energy_and_motion": "Se 58%, Zn 40%; stretches Zn–Se"}, {"frequency_cm-1": 213, "symmetry": "A″", "area_percent_of_strongest": 8, "kinetic_energy_and_motion": "Se 62%, Zn 37%; stretches Zn–Se"}, {"frequency_cm-1": 281, "symmetry": "A′", "area_percent_of_strongest": 10, "kinetic_energy_and_motion": "Mg 78%, Se 22%; stretches Mg–Se"}, {"frequency_cm-1": 282, "symmetry": "A″", "area_percent_of_strongest": 6, "kinetic_energy_and_motion": "Mg 80%, Se 20%; stretches Mg–Se"}, {"frequency_cm-1": 285, "symmetry": "A′", "area_percent_of_strongest": 6, "kinetic_energy_and_motion": "Mg 81%, Se 19%; stretches Mg–Se"}, {"frequency_cm-1": 287, "symmetry": "A″", "area_percent_of_strongest": 7, "kinetic_energy_and_motion": "Mg 81%, Se 19%; stretches Mg–Se"}, {"frequency_cm-1": 288, "symmetry": "A′", "area_percent_of_strongest": 15, "kinetic_energy_and_motion": "Mg 81%, Se 18%; stretches Mg–Se"}, {"frequency_cm-1": 299, "symmetry": "A″", "area_percent_of_strongest": 3, "kinetic_energy_and_motion": "Mg 86%; stretches Mg–Se"}], "optical_modes_by_where_symmetry_allows_them": {"Raman and infrared": "16A′ + 17A″"}, "mean_electronic_permittivity": 5.56}, "structure": {"cell": {"a": 7.051, "b": 12.238, "c": 7.042, "beta": 109.34}, "sites": [["Mg", "4a", 0, 0.0856, 0], ["Zn", "4a", 0.0007, 0.2527, 0.5005], ["Zn", "4a", 0.0019, 0.4172, 0.0005], ["Se", "4a", 0.37, 0.411, 0.1162], ["Se", "4a", 0.3714, 0.2432, 0.629], ["Se", "4a", 0.3861, 0.0824, 0.1296]], "relaxed_in": "r²SCAN", "starting_structure": "a calculated one from the Alexandria database"}, "ground_state": {"method": "r²SCAN", "program": "dft", "energy_above_hull_meV_per_atom": 13, "magnetic_order": "none"}, "notes_on_the_results": {"notes": ["The line at 98 cm⁻¹ is 89% as strong as the strongest, so a small error could make them change places.", "In the vibration at 82 cm⁻¹, with the largest move of an atom taken as 0.1 Å, the first-order changes of length include −0.02 to +0.02 Å for Zn–Se (2.45 to 2.47 Å long).", "With a least direct gap of only 2.31 eV in r²SCAN, the Raman strengths are rough, and in our test a gap of 1.2 eV gave ZnO the wrong strongest line. They grow fast as a gap narrows, so any error in the gap shows in them, and a laser of 2.33 eV that is near the real gap, or above it, gives other strengths, by resonance.", "Polar modes are given at their transverse frequencies, with only the Raman area that is scattered within about 15 cm⁻¹ of those. Their longitudinal and oblique waves scatter at other frequencies, up to 316 cm⁻¹, and are left out of the lines, the total and the shares."]}, "run_times": {"this_property": ["r²SCAN DFPT Γ-point phonons, permittivity and Born charges with their ground state (12 atoms, 60 k-points, 5×5×5 k-mesh for the density and further k-points of its own for the field's response): 1.8 min on 16 vCPUs (AMD EPYC).", "r²SCAN DFPT Raman tensors and χ⁽²⁾ with their ground state (12 atoms, 4×4×4 k-mesh, 6×6×6 k-mesh for the density and further k-points of its own for the field's response): 12 min on 16 vCPUs (Intel Xeon).", "Together these used 3.7 vCPU-hours."]}}